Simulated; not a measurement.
{"property": "core-level binding energies and their shifts (XPS)", "surface": "α-cristobalite SiO₂(101) with 2.4 OSiMe₃ and 2.4 OH per nm²", "species": "AlMe2(OiPr) (isopropoxodimethylaluminium), adsorbed whole. Its Al is bonded to 1 O of the surface.", "structure_from": "r²SCAN+rVV10 in our DFT code relaxed it, after a search with a learned potential. It's the lowest structure found in which the adsorbate stays whole, and its reactions, which may lead lower, weren't searched for. In that functional it lies at -1.14 eV from the clean slab and the free adsorbate.", "series": ["Core levels after adsorption of compounds of Al on α-cristobalite SiO₂(101) with 2.4 OSiMe₃ and 2.4 OH per nm², changing the ligands", "Core levels after adsorption of AlMe2(OiPr) on the metals, nitrides and oxides that meet in selective deposition, changing the surface", "Core levels after adsorption of AlMe2(OiPr) on α-cristobalite SiO₂(101), changing how the surface is ended"], "slab": "The slab was cut from the bulk crystal, with two sheets of tetrahedra. Its lowest layers are held at the bulk's places, and their cut bonds are capped with H. Its top was annealed with the learned potential PET-MAD-S 1.6, and r²SCAN+rVV10 then chose among several forms. SiMe₃ took the place of H in half of the silanols. Here its cell has 65 O, 36 Si, 61 H, 17 C and Al in all, on 1.63 nm², which makes 0.61 of the added species per nm². The groups are crowded, and this is one of several ways to place them.", "definition": "A binding energy is the energy that takes one electron out of that atom's core shell, with the other electrons relaxed and the nuclei held, as in the main line of an X-ray photoelectron spectrum (XPS). It counts from the clean face's vacuum level, with the substrate's own lines held where they are on the clean face, as spectra are aligned in practice. A measured spectrum counts from the sample's Fermi level, and so lies several eV lower, so it's the distances between the lines here, the substrate's included, that compare with one. A shift is this line less the other, so that a positive one is a higher binding energy. Its initial-state part is the change in the depth of the shell's Kohn–Sham level without a hole, and its final-state part is the rest, which is negative where the hole is better screened. Satellites, multiplets and vibrations are left out.", "method": "Plane-wave PAW DFT in VASP 6.6.1, in r²SCAN, HSE06 and PBEsol, all on that one structure, with a cutoff of 450 eV, real-space projectors, Gaussian smearing of 0.05 eV, the Γ point, and the Coulomb kernel cut off across the vacuum. The PAW files are O, Si_GW, H, C and Al_GW. Each energy is the difference of two self-consistent total energies, with and without the hole (ΔSCF). The hole is spherical and has no spin, and the rest of the core is frozen. The runs have no spin. The electron leaves the slab. Our own classical correction turns the thin slab, with a hole in every cell, into a thick solid with one hole. It treats the hole as a charge in a layered dielectric (after Komsa and Pasquarello, Phys. Rev. Lett. 110, 095505, 2013), whose permittivity is the slab's own answer to a field in r²SCAN. With a hole the bands' fillings are held, with few or no empty bands, so VASP's warnings of too few bands and of their order are expected. The energy is minimised until a step gains under 3 meV, or for at most 16 steps (twice, if those still gain over 30), in PBEsol from the ground state's orbitals, and then in each other functional from the last one's. That aims at the state which grows out of the ground state, though where the hole pulls an empty level down, electrons can drift into it. Charges are Bader's, from critic2, and count the hole's own. They're only a rough guide to a shift, since a hole makes its atom's basin swell, and the border between two atoms of one element moves easily. So a species' gain of Bader electrons overstates what the hole draws from the slab, most of all where its atom is bonded to the surface. A bond here is a distance within about 0.4 Å of the sum of two covalent radii.", "scale": "The calculation gives only differences, so each functional is made to match one measured line of each element, which no shift depends on: Al 2p3/2 at 72.7 eV from the Fermi level in aluminium (as given by Preobrajenski et al., 2021), with HSE06 made to match r²SCAN on AlCl3 gas instead; O 1s at 539.9 eV in H2O gas (as given by Ozaki et al., 2016); C 1s at 290.84 eV in CH4 gas (as given by Wang and Chong, 2025); Si 2p3/2 at 107.1 eV in SiH4 gas (our estimate from the 107.3 eV that Ozaki et al., 2016 give for Si 2p, which we take for the doublet's centre). ", "known_errors": "Our lab check was on OH, water and small molecules on oxides, half of them on TiO₂. r²SCAN missed 14 measured shifts between two lines of one element in one sample by 0.30 eV on average, or 11% of their mean size (HSE06 by 0.31 eV and PBEsol by 0.29 eV), and by 1.1 at most, and had the right sign in 14 of the 14 of 0.2 eV or more. It missed 4 distances between lines of unlike elements by 0.34 eV on average, or 0.16% (HSE06 by 0.26 eV and PBEsol by 0.53 eV), and by 0.5 at most. That met our own marks. It had no case like this one, with such a species on this sort of substrate, so these values' errors may be larger. The scale of Al is set in a metallic crystal, and carries over to other materials less well. On such scales r²SCAN's binding energies of gases were off from measurements by -0.1 to +0.1 eV for Sn, -1.2 to -0.3 eV for Ti, -1.1 to -0.3 eV for Cr, +0.3 to +0.4 eV for Fe and +0.2 to +0.9 eV for Co (at most 0.3%), and no other element was tested. A distance between such a line and another element's has that error too, and shifts between like compounds should be surer. On the molecules by which we chose the PAW files, r²SCAN's shifts differed on average from those of all-electron PySCF, whose whole core relaxes, by 0.15 eV for Al (6%; 6 molecules; 0.09 eV in the final-state part alone), 0.03 eV for O (2%; 8 molecules; 0.05 eV in the final-state part alone), 0.05 eV for C (1%; 10 molecules; 0.03 eV in the final-state part alone) and 0.18 eV for Si (7%; 6 molecules; 0.11 eV in the final-state part alone). In tests on a few insulators and semiconductors, a line moved by 0.03 eV on average and 0.16 at most with the holes twice as far apart, at the same coverage (21 holes, in PBEsol); by 0.03 eV on average and 0.10 at most with a thicker slab (9 holes, in PBEsol); by 0.01 eV on average and 0.08 at most with a finer k-mesh (15 holes, in PBEsol); by 0.03 eV on average and 0.13 at most with a cutoff of 600 eV and exact projectors (9 holes, in r²SCAN). Between our thin slabs of one compound, the distance of the substrate's own lines from each other varies by up to about 0.4 eV (0.7 in SrTiO₃). No shift of a surface species from a free molecule was checked against measurements, and such a one also has the error of the face's vacuum level. The lines are for this coverage, and include the field of the species in the other cells. In three PBEsol tests outside metals, a quarter of the coverage moved a line by 0.14 to 0.37 eV, or 14 to 27% of the species' change to the vacuum level. A line also depends on its structure: bonds 0.02 Å shorter moved one molecule's Hf 4f by 0.22 eV.", "substrate": {"about": "Its own lines are of a hole on one atom near the clean slab's middle, which is only 7 Å under its outermost atoms, moved by their initial-state shifts to the mean of that element's atoms there.", "binding_energy_eV": {"Si 2p3/2": {"r²SCAN": 107.84, "HSE06": 107.87, "PBEsol": 107.58}, "O 1s": {"r²SCAN": 537.27, "HSE06": 537.23, "PBEsol": 537.22}}, "electronic_permittivity_in_the_slab's_middle_in_r²SCAN": 2.2, "change_of_the_vacuum_level_from_the_clean_face's_in_r²SCAN_eV": 0.38}, "lines": [{"line": "Al 2p3/2", "atom": "Al1", "which_is": "Al in AlMe2(OiPr), bonded to O and 2 C, and to O of the surface", "atoms_like_it_with_itself": 1, "bond_lengths_ang": {"O": [1.72], "C": [1.95, 1.96], "surface O": [2.01]}, "height_over_the_clean_face's_outermost_heavy_atom_ang": -1.6, "binding_energy_eV": {"r²SCAN": 77.56, "HSE06": 77.48, "PBEsol": 77.43}, "shifts": [{"from": "free AlMe2(OiPr)'s Al bonded to O and 2 C", "eV": {"r²SCAN": -1.88, "HSE06": -1.94, "PBEsol": -1.95}, "initial-state_part_in_r²SCAN_eV": -0.93, "final-state_part_in_r²SCAN_eV": -0.95}], "in_r²SCAN": {"bader_charge_without_and_with_the_hole_e": [2.36, 2.58], "species'_gain_of_bader_electrons_with_the_hole": 0.16, "correction_for_the_hole's_images_already_included_eV": 2.15}}, {"line": "O 1s", "atom": "O2", "which_is": "O in AlMe2(OiPr), bonded to C and Al", "atoms_like_it_with_itself": 1, "bond_lengths_ang": {"C": [1.41], "Al": [1.72]}, "height_over_the_clean_face's_outermost_heavy_atom_ang": -0.4, "binding_energy_eV": {"r²SCAN": 535.09, "HSE06": 535.03, "PBEsol": 535.19}, "shifts": [{"from": "the substrate's own line", "eV": {"r²SCAN": -2.17, "HSE06": -2.2, "PBEsol": -2.03}, "initial-state_part_in_r²SCAN_eV": -1.91, "final-state_part_in_r²SCAN_eV": -0.26}, {"from": "free AlMe2(OiPr)'s O bonded to C and Al", "eV": {"r²SCAN": -1.71, "HSE06": -1.72, "PBEsol": -1.73}, "initial-state_part_in_r²SCAN_eV": -0.97, "final-state_part_in_r²SCAN_eV": -0.74}], "in_r²SCAN": {"bader_charge_without_and_with_the_hole_e": [-1.4, -0.78], "species'_gain_of_bader_electrons_with_the_hole": 0.1, "correction_for_the_hole's_images_already_included_eV": 2.22}}, {"line": "C 1s", "atom": "C3", "which_is": "C in AlMe2(OiPr), bonded to 3 H and Al", "atoms_like_it_with_itself": 2, "bond_lengths_ang": {"H": [1.09, 1.09, 1.09], "Al": [1.95]}, "height_over_the_clean_face's_outermost_heavy_atom_ang": -2.2, "binding_energy_eV": {"r²SCAN": 287.49, "HSE06": 287.49, "PBEsol": 287.52}, "shifts": [{"from": "free AlMe2(OiPr)'s C bonded to 3 H and Al", "eV": {"r²SCAN": -2.09, "HSE06": -2.13, "PBEsol": -2.16}, "initial-state_part_in_r²SCAN_eV": -0.98, "final-state_part_in_r²SCAN_eV": -1.11}], "in_r²SCAN": {"bader_charge_without_and_with_the_hole_e": [-0.62, -1.37], "species'_gain_of_bader_electrons_with_the_hole": 0.11, "range_of_the_like_atoms'_initial-state_shifts_from_this_one_eV": [0.0, 0.33], "correction_for_the_hole's_images_already_included_eV": 2.13}}, {"line": "C 1s", "atom": "C4", "which_is": "C in AlMe2(OiPr), bonded to H, O and 2 C", "atoms_like_it_with_itself": 1, "bond_lengths_ang": {"H": [1.1], "O": [1.41], "C": [1.52, 1.52]}, "height_over_the_clean_face's_outermost_heavy_atom_ang": -0.1, "binding_energy_eV": {"r²SCAN": 290.37, "HSE06": 290.4, "PBEsol": 290.38}, "shifts": [{"from": "free AlMe2(OiPr)'s C bonded to H, O and 2 C", "eV": {"r²SCAN": -1.52, "HSE06": -1.54, "PBEsol": -1.56}, "initial-state_part_in_r²SCAN_eV": -0.72, "final-state_part_in_r²SCAN_eV": -0.8}], "in_r²SCAN": {"bader_charge_without_and_with_the_hole_e": [0.6, -0.54], "species'_gain_of_bader_electrons_with_the_hole": 0.09, "correction_for_the_hole's_images_already_included_eV": 2.26}}, {"line": "C 1s", "atom": "C5", "which_is": "C in AlMe2(OiPr), bonded to 3 H and C", "atoms_like_it_with_itself": 2, "bond_lengths_ang": {"H": [1.09, 1.09, 1.09], "C": [1.52]}, "height_over_the_clean_face's_outermost_heavy_atom_ang": 1.3, "binding_energy_eV": {"r²SCAN": 288.96, "HSE06": 288.97, "PBEsol": 288.96}, "shifts": [{"from": "free AlMe2(OiPr)'s C bonded to 3 H and C", "eV": {"r²SCAN": -1.33, "HSE06": -1.33, "PBEsol": -1.36}, "initial-state_part_in_r²SCAN_eV": -0.62, "final-state_part_in_r²SCAN_eV": -0.71}], "in_r²SCAN": {"bader_charge_without_and_with_the_hole_e": [0.01, -1.1], "species'_gain_of_bader_electrons_with_the_hole": 0.07, "range_of_the_like_atoms'_initial-state_shifts_from_this_one_eV": [0.0, 0.07], "correction_for_the_hole's_images_already_included_eV": 2.39}}, {"line": "O 1s", "atom": "O6", "which_is": "surface O bonded to H and Si, and to Al of the species", "atoms_like_it_with_itself": 1, "bond_lengths_ang": {"H": [0.97], "Si": [1.67], "species Al": [2.01]}, "height_over_the_clean_face's_outermost_heavy_atom_ang": -3.3, "binding_energy_eV": {"r²SCAN": 538.87, "HSE06": 538.83, "PBEsol": 538.71}, "shifts": [{"from": "the substrate's own line", "eV": {"r²SCAN": 1.61, "HSE06": 1.6, "PBEsol": 1.49}, "initial-state_part_in_r²SCAN_eV": 1.44, "final-state_part_in_r²SCAN_eV": 0.17}], "in_r²SCAN": {"bader_charge_without_and_with_the_hole_e": [-1.53, -0.94], "correction_for_the_hole's_images_already_included_eV": 2.1}}], "agreement_of_the_functionals": {"shifts_whose_sign_they_agree_on": 7, "shifts_whose_sign_they_disagree_on": 0, "their_mean_span": "0.07 eV, or 4% of the shifts' mean size"}, "clean_face's_top_atoms'_binding_energies_in_r²SCAN_eV": ["C bonded to 3 H and Si, 0.0 Å deep: 289.00", "O bonded to H and Si, 3.3 Å deep: 537.76", "O bonded to 2 Si, 2.7 Å deep: 536.72", "C bonded to 3 H and Si, 0.8 Å deep: 288.84", "C bonded to 3 H and Si, 1.9 Å deep: 288.60"], "structure": {"about": "In Å, with z along the outward normal. The atoms with lines are numbered, and the rest of the species and the slab's nearest atoms follow.", "cell_ang": [[12.857, 0.0, 0.0], [-2.052, 12.692, 0.0], [0.0, 0.0, 24.0]], "atoms": ["Al1 0.00 0.00 0.00", "O2 -0.29 1.17 1.23", "C3 -1.58 -1.02 -0.55", "C4 -1.52 1.77 1.58", "C5 -1.40 2.35 2.98", "O6 0.20 1.18 -1.62", "C 1.79 -0.81 0.06", "H 2.14 -1.05 1.07", "H 2.51 -0.11 -0.38", "H 1.76 -1.74 -0.51", "H -1.51 -1.44 -1.55", "H -2.46 -0.37 -0.56", "H -1.81 -1.85 0.12", "C -1.91 2.82 0.55", "H -2.83 3.33 0.82", "H -2.08 2.37 -0.43", "H -1.12 3.57 0.46", "H -2.31 1.00 1.60", "H -1.15 1.56 3.69", "H -0.61 3.10 3.01", "H -2.33 2.82 3.29", "H -0.06 2.10 -1.45", "Si 0.24 0.63 -3.20", "H 3.43 -1.56 -1.25", "H -0.28 -3.02 1.11", "H -3.35 -1.03 1.51", "H 0.26 4.98 2.10", "H -3.09 5.59 0.59", "H 2.22 -3.78 0.41", "H 1.61 2.37 0.82", "H -4.29 1.45 -0.48", "H -3.81 -3.17 0.21", "H 4.85 -0.50 0.26", "O -3.63 -0.01 -2.75", "H -1.24 5.81 1.69", "O 1.02 -0.77 -3.09", "O -2.45 -3.23 -3.17", "O 4.06 1.92 -1.06", "O 1.05 1.68 -4.10", "O 0.11 -3.23 -2.70", "O -1.23 0.39 -3.76", "H -4.54 -0.21 2.52", "H 2.56 -4.22 -1.26", "O 4.17 -1.91 -1.76", "O -2.68 2.43 -3.09"]}, "run_times": ["the ground state of a slab in VASP, in PBEsol and then r²SCAN and then HSE06, with its answer to a field (180 atoms): 1,211 s on 16 vCPUs (Intel Xeon).", "a core hole of a slab in VASP, in PBEsol and then r²SCAN and then HSE06, 6 runs (180 atoms): 900 to 1,796 s each on 16 vCPUs (AMD EPYC, Intel Xeon)."]}